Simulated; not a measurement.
{"material": "amorphous SiO₂/largely crystalline HfO₂ with an oxide layer of 50% Nb and 50% Sc", "family": "dipole layers between amorphous silica and largely crystalline hafnia", "design": {"dopant": "Sc", "codopant": "Nb", "share": 50}, "added_cations_1e14_per_cm2": {"Nb": 3.63, "Sc": 3.63}, "method": "Learned potentials made this structure. NEP89 quenched the two films, and PET-MAD relaxed them, and then, with every mass set to 25 u, melted the middle of the stack at 5000 K, held it at 3200 K for 4.5 ps, cooled it to 1400 K in 9 ps and then to 100 K, and relaxed it. r²SCAN at 500 eV (PAW, Γ point, dipole correction) then relaxed it for up to 12 steps, towards 0.12 eV/Å. Atoms tagged 0 stayed where the potentials put them, and those tagged 2 moved as one body. The undoped stacks' and crystalline oxides' values were calculated beforehand in the DFT code, with the same PAW files. A threshold shift is the vacuum step of a blank, which is the same stack with a layer of HfO₂, less this stack's.", "check_against_measurements": "This method missed its check: for six elements, differences between mean shifts were 0.32 V off, where 0.25 was allowed and predicting no change gives 0.44. That supports a large change's direction, and not its size. The other quantities are unchecked. No measured shift was compared for Nb. Measured with Sc alone, in other stacks: −0.05 V for a whole film of its oxide, with fixed charge taken out (Adachi et al., ECS Transactions 11(4), 157, 2007).", "limits": "There is no silicon channel, gate metal or fixed charge, and the layer was put at the interface by hand. The potentials have no explicit long-range electrostatics. PET-MAD's energies favour large dipoles more than r²SCAN's do, so it probably exaggerates differences between layers. The slab's free faces can set its gap. The melt's height is fixed by an assumed volume for each oxide, which the added thickness mostly repeats.", "note": "This is one small glass. Its step scatters from glass to glass by 0.6 to 1.2 V, depending on the layer, so only the mean of many is a prediction. A state's shares are as the DFT code divides it among the atoms, and another division would give other shares.", "zero_of_the_shifts": "The blank only adds HfO₂ to HfO₂, which should shift nothing, yet its vacuum step lies 0.26 ± 0.05 V from that of the stack with no layer, for an unknown cause. So the zero of these shifts is unsure by about that much, and those from the blank were mostly more negative than the measured ones. This layer's mean shift is negative from the blank and positive from the stack with no layer, so the calculation doesn't show which way it moves a threshold.", "threshold_shift_of_all_cells_V": {"mean": -0.1, "standard_error": 0.065, "cells": 128, "mean_from_the_stack_with_no_layer": 0.164}, "r2SCAN": {"vacuum_step_hafnia_less_silica_eV": -1.73, "slab_gap_eV": 3.33, "highest_filled_state_shares": {"Si": 0.0, "O": 0.94, "Hf": 0.03, "Nb": 0.0, "Sc": 0.02}, "lowest_empty_state_shares": {"Si": 0.0, "O": 0.32, "Hf": 0.02, "Nb": 0.64, "Sc": 0.01}, "threshold_shift_V": -0.291, "largest_force_left_eV_per_angstrom": 0.089, "dopants": {"Nb": {"effective_coordination_number": 4.86, "oxygen_bond_angstrom": 1.932, "share_of_its_oxygens_on_Si": 0.22, "share_of_its_oxygens_on_Hf": 0.67}, "Sc": {"effective_coordination_number": 4.86, "oxygen_bond_angstrom": 2.082, "share_of_its_oxygens_on_Si": 0.33, "share_of_its_oxygens_on_Hf": 0.61}}, "Si_O_Si_bridges": 42, "oxygens_on_one_Si": 12, "O_O_bonds": 0}, "structure_from_the_learned_potentials": {"cell_angstrom": [10.5, 10.5, 29.0], "elements": "Si O O Si O O Si O O O O O O O O O O O Si Si O Si O O O O Si Si O O Si O O Si Si O Si O Si Si O O O O Si Si O O O O O O O Si Si O O O Si Si Si O O Si O O O Si O O O Si O Hf Hf O Hf O O O Hf O O Hf O O O O O O Hf Hf Hf O O O O Hf O Hf Hf O O Hf Hf O O Hf O Hf Hf O Hf O Hf O Hf O O O O O Hf O O Hf O O O Hf O O O O O O O O O O O Hf O Hf O O Nb Sc O O Sc O Nb O Nb O O Sc O O O O O O O Sc O Nb", "tags": "110110010111001001101111011001000100010100000111100100100011011010001010111222122112212221121211222211121221122221121111221122121121211221221112111111111111111111111111", "positions_angstrom": [[4.505, 0.341, 11.382], [3.273, 6.709, 9.772], [6.627, 9.704, 5.405], [9.398, 1.923, 12.061], [5.038, 4.454, 16.165], [6.718, 4.893, 7.599], [4.509, 2.993, 8.312], [5.903, 2.909, 9.112], [7.6, 8.615, 7.697], [5.559, 3.113, 14.061], [5.698, 6.264, 11.395], [7.1, 9.696, 10.087], [5.556, 5.339, 5.262], [1.045, 4.351, 5.923], [4.217, 10.012, 9.979], [8.348, 3.036, 8.262], [1.243, 9.675, 5.536], [7.482, 4.637, 10.226], [2.338, 7.393, 10.891], [0.204, 8.68, 6.312], [3.454, 7.393, 12.192], [7.347, 9.988, 11.669], [3.256, 0.054, 12.441], [1.647, 8.748, 10.274], [4.457, 6.346, 7.381], [7.734, 8.68, 12.51], [4.527, 6.149, 12.483], [7.862, 9.688, 6.482], [9.864, 2.401, 6.225], [1.824, 2.685, 10.615], [4.021, 10.445, 8.422], [7.293, 3.114, 5.814], [2.915, 6.08, 5.289], [0.645, 2.227, 9.673], [3.371, 5.82, 8.444], [4.822, 3.277, 6.733], [7.117, 3.914, 8.843], [8.36, 2.866, 12.96], [1.555, 5.878, 6.178], [7.252, 6.054, 10.96], [3.652, 4.265, 8.862], [3.831, 10.454, 5.301], [1.917, 5.953, 7.759], [3.85, 1.557, 8.511], [6.113, 4.17, 6.26], [3.122, 9.986, 13.958], [7.645, 7.128, 9.83], [1.168, 6.595, 11.654], [5.871, 10.425, 12.146], [1.891, 1.73, 6.154], [5.171, 9.845, 7.44], [4.6, 9.48, 14.412], [8.015, 0.734, 6.97], [0.844, 2.901, 6.659], [8.269, 7.408, 13.348], [9.223, 9.119, 5.804], [2.683, 10.059, 7.586], [0.941, 3.118, 8.272], [0.44, 9.476, 9.42], [7.994, 8.604, 9.299], [2.395, 0.167, 6.099], [0.213, 1.774, 12.982], [8.096, 6.121, 12.334], [8.362, 2.306, 6.791], [0.63, 0.592, 9.409], [4.749, 7.971, 5.382], [0.517, 7.113, 5.921], [4.431, 6.442, 5.767], [9.473, 8.981, 9.92], [0.293, 8.938, 7.919], [9.773, 2.477, 10.573], [5.069, 9.499, 5.841], [4.755, 0.568, 16.543], [3.748, 0.275, 18.334], [6.215, 2.188, 19.603], [3.666, 9.224, 21.919], [4.783, 7.476, 22.208], [6.148, 0.473, 23.68], [5.0, 7.534, 20.055], [3.664, 5.729, 21.919], [4.781, 0.475, 22.205], [1.943, 0.996, 18.685], [2.779, 2.87, 14.06], [7.447, 9.218, 23.308], [3.666, 2.227, 21.917], [2.882, 9.152, 17.002], [8.916, 5.722, 21.919], [6.192, 2.219, 21.721], [8.591, 0.469, 23.73], [2.651, 4.041, 16.515], [3.818, 7.632, 18.26], [2.198, 9.223, 23.312], [6.502, 5.771, 19.48], [3.342, 3.977, 23.732], [5.067, 7.592, 16.439], [9.736, 2.226, 18.019], [8.591, 3.967, 23.729], [4.781, 3.978, 22.205], [8.596, 7.471, 23.736], [7.443, 2.218, 23.306], [8.924, 0.502, 17.169], [5.061, 4.0, 20.094], [2.764, 9.004, 19.417], [2.195, 2.225, 23.307], [1.217, 7.033, 13.619], [0.899, 3.975, 23.681], [8.918, 9.218, 21.919], [6.559, 9.191, 19.708], [0.169, 3.96, 15.458], [10.035, 7.47, 22.211], [10.031, 3.97, 22.206], [0.946, 9.214, 21.728], [7.446, 5.719, 23.308], [2.256, 6.223, 18.168], [0.81, 9.304, 19.536], [3.347, 7.477, 23.738], [0.608, 2.256, 19.518], [0.101, 7.454, 19.994], [10.324, 9.515, 17.763], [2.318, 5.568, 14.547], [6.194, 9.217, 21.724], [6.154, 7.471, 23.682], [3.798, 4.084, 18.259], [2.096, 3.828, 19.327], [6.149, 3.973, 23.68], [2.195, 5.726, 23.311], [10.295, 0.541, 15.706], [0.942, 2.219, 21.723], [10.157, 4.015, 20.142], [6.328, 6.103, 15.898], [6.194, 5.72, 21.723], [4.967, 0.424, 20.087], [0.944, 5.719, 21.726], [7.783, 4.632, 15.275], [5.278, 9.237, 18.156], [3.342, 0.476, 23.73], [8.915, 2.218, 21.916], [7.395, 7.28, 14.699], [0.904, 7.47, 23.687], [0.9, 0.475, 23.681], [10.286, 0.464, 20.148], [0.823, 5.578, 19.561], [7.541, 7.518, 19.623], [10.032, 0.469, 22.206], [4.538, 1.916, 11.215], [4.616, 2.258, 18.322], [7.324, 3.036, 14.521], [1.148, 9.388, 16.038], [7.402, 5.753, 17.566], [7.374, 9.88, 16.257], [8.588, 3.988, 17.368], [2.317, 0.453, 14.989], [1.11, 5.287, 16.328], [10.315, 5.169, 17.798], [3.845, 4.302, 14.661], [0.781, 7.08, 15.805], [2.001, 8.774, 14.055], [0.935, 1.982, 14.758], [9.836, 7.522, 13.646], [8.509, 0.573, 11.912], [7.406, 3.713, 19.033], [5.012, 5.992, 14.054], [4.86, 5.799, 18.304], [7.861, 2.134, 16.111], [3.76, 4.708, 12.462], [3.078, 2.864, 11.987], [7.431, 0.492, 18.994], [5.56, 9.512, 16.075]]}, "structure_after_r2SCAN": {"cell_angstrom": [10.5, 10.5, 29.0], "elements": "Si O O Si O O Si O O O O O O O O O O O Si Si O Si O O O O Si Si O O Si O O Si Si O Si O Si Si O O O O Si Si O O O O O O O Si Si O O O Si Si Si O O Si O O O Si O O O Si O Hf Hf O Hf O O O Hf O O Hf O O O O O O Hf Hf Hf O O O O Hf O Hf Hf O O Hf Hf O O Hf O Hf Hf O Hf O Hf O Hf O O O O O Hf O O Hf O O O Hf O O O O O O O O O O O Hf O Hf O O Nb Sc O O Sc O Nb O Nb O O Sc O O O O O O O Sc O Nb", "tags": "110110010111001001101111011001000100010100000111100100100011011010001010111222122112212221121211222211121221122221121111221122121121211221221112111111111111111111111111", "positions_angstrom": [[4.442, 0.525, 11.31], [3.229, 6.75, 9.745], [6.627, 9.704, 5.405], [9.241, 2.12, 11.996], [4.82, 4.757, 16.116], [6.718, 4.893, 7.599], [4.509, 2.993, 8.312], [5.917, 2.895, 9.086], [7.6, 8.615, 7.697], [5.348, 3.362, 13.995], [5.575, 6.292, 11.3], [7.052, 9.84, 9.992], [5.556, 5.339, 5.262], [1.045, 4.351, 5.923], [4.175, 10.063, 9.995], [8.348, 3.036, 8.262], [1.243, 9.675, 5.536], [7.44, 4.695, 10.211], [2.279, 7.484, 10.816], [0.204, 8.68, 6.312], [3.382, 7.567, 12.104], [7.254, 10.156, 11.574], [3.139, 0.414, 12.352], [1.606, 8.854, 10.242], [4.457, 6.346, 7.381], [7.615, 8.822, 12.371], [4.402, 6.288, 12.386], [7.862, 9.688, 6.482], [9.864, 2.401, 6.225], [1.759, 2.687, 10.633], [4.021, 10.445, 8.422], [7.293, 3.114, 5.814], [2.915, 6.08, 5.289], [0.584, 2.274, 9.667], [3.371, 5.82, 8.444], [4.822, 3.277, 6.733], [7.117, 3.914, 8.843], [8.146, 3.073, 12.814], [1.555, 5.878, 6.178], [7.147, 6.112, 10.926], [3.652, 4.265, 8.862], [3.831, 10.454, 5.301], [1.917, 5.953, 7.759], [3.85, 1.557, 8.511], [6.113, 4.17, 6.26], [2.919, 10.282, 13.838], [7.544, 7.217, 9.841], [1.102, 6.694, 11.578], [5.79, 10.591, 12.087], [1.891, 1.73, 6.154], [5.171, 9.845, 7.44], [4.39, 9.762, 14.286], [8.015, 0.734, 6.97], [0.844, 2.901, 6.659], [8.121, 7.584, 13.258], [9.223, 9.119, 5.804], [2.683, 10.059, 7.586], [0.941, 3.118, 8.272], [0.375, 9.535, 9.397], [7.935, 8.672, 9.297], [2.395, 0.167, 6.099], [0.021, 2.025, 12.96], [7.927, 6.236, 12.336], [8.362, 2.306, 6.791], [0.521, 0.648, 9.383], [4.749, 7.971, 5.382], [0.517, 7.113, 5.921], [4.431, 6.442, 5.767], [9.418, 9.027, 9.907], [0.293, 8.938, 7.919], [9.703, 2.612, 10.515], [5.069, 9.499, 5.841], [4.543, 0.911, 16.365], [3.568, 0.654, 18.17], [6.052, 2.557, 19.437], [3.531, 9.618, 21.753], [4.648, 7.87, 22.042], [6.013, 0.867, 23.514], [4.832, 7.941, 19.898], [3.529, 6.124, 21.753], [4.646, 0.869, 22.039], [1.762, 1.38, 18.48], [2.611, 3.104, 14.011], [7.312, 9.612, 23.142], [3.531, 2.621, 21.751], [2.673, 9.457, 16.844], [8.781, 6.116, 21.754], [6.057, 2.613, 21.556], [8.456, 0.863, 23.564], [2.43, 4.31, 16.4], [3.636, 8.006, 18.096], [2.063, 9.617, 23.146], [6.349, 6.136, 19.312], [3.207, 4.371, 23.566], [4.901, 7.939, 16.294], [9.578, 2.595, 17.855], [8.456, 4.361, 23.563], [4.646, 4.372, 22.039], [8.461, 7.865, 23.57], [7.308, 2.612, 23.14], [8.747, 0.848, 17.042], [4.91, 4.382, 19.928], [2.615, 9.413, 19.262], [2.06, 2.619, 23.141], [1.075, 7.292, 13.492], [0.764, 4.369, 23.515], [8.783, 9.612, 21.753], [6.365, 9.558, 19.536], [-0.052, 4.301, 15.342], [9.9, 7.864, 22.045], [9.896, 4.364, 22.04], [0.812, 9.608, 21.562], [7.311, 6.114, 23.142], [2.096, 6.565, 18.005], [0.658, 9.696, 19.376], [3.212, 7.871, 23.572], [0.449, 2.643, 19.349], [-0.04, 7.842, 19.84], [10.146, 9.863, 17.631], [2.172, 5.856, 14.456], [6.059, 9.611, 21.558], [6.019, 7.865, 23.516], [3.649, 4.46, 18.109], [1.933, 4.208, 19.173], [6.014, 4.368, 23.514], [2.06, 6.12, 23.145], [10.102, 0.854, 15.586], [0.807, 2.613, 21.558], [10.0, 4.401, 19.98], [6.129, 6.418, 15.772], [6.058, 6.114, 21.557], [4.809, 0.805, 19.923], [0.809, 6.113, 21.56], [7.541, 4.917, 15.119], [5.087, 9.615, 17.979], [3.207, 0.87, 23.564], [8.78, 2.612, 21.75], [7.244, 7.564, 14.611], [0.769, 7.864, 23.521], [0.765, 0.869, 23.515], [10.136, 0.854, 19.986], [0.66, 5.956, 19.4], [7.361, 7.898, 19.435], [9.897, 0.863, 22.04], [4.525, 2.094, 11.096], [4.452, 2.625, 18.168], [7.134, 3.302, 14.386], [0.937, 9.688, 15.883], [7.24, 6.086, 17.415], [7.19, 10.252, 16.102], [8.433, 4.333, 17.196], [2.101, 0.723, 14.872], [0.935, 5.609, 16.202], [10.134, 5.541, 17.657], [3.655, 4.543, 14.592], [0.644, 7.41, 15.675], [1.808, 9.07, 13.839], [0.744, 2.296, 14.706], [9.69, 7.718, 13.529], [8.41, 0.735, 11.848], [7.252, 4.07, 18.882], [4.869, 6.201, 13.961], [4.701, 6.189, 18.163], [7.703, 2.469, 15.995], [3.589, 4.877, 12.397], [3.042, 2.956, 11.949], [7.256, 0.862, 18.838], [5.377, 9.856, 15.928]]}, "run_times": ["melt and quench of 2 cells with the learned potential PET-MAD, 64 runs (168 atoms): 2,104 to 5,550 s each on 4 vCPUs (AMD EPYC, Intel Xeon).", "r²SCAN relaxation, 128 runs (168 atoms): 101 to 1,248 s each on 16 vCPUs (AMD EPYC, Intel Xeon).", "HSE06 single point, 4 runs (168 atoms): 422 to 907 s each on 16 vCPUs (AMD EPYC, Intel Xeon)."]}